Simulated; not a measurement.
{"material": "amorphous SiO₂/largely crystalline HfO₂ with an oxide layer of 75% Pb and 25% Th", "family": "dipole layers between amorphous silica and largely crystalline hafnia", "design": {"dopant": "Pb", "codopant": "Th", "share": 25}, "added_cations_1e14_per_cm2": {"Pb": 5.44, "Th": 1.81}, "method": "Learned potentials made this structure. NEP89 quenched the two films, and PET-MAD relaxed them, and then, with every mass set to 25 u, melted the middle of the stack at 5000 K, held it at 3200 K for 4.5 ps, cooled it to 1400 K in 9 ps and then to 100 K, and relaxed it. r²SCAN at 500 eV (PAW, Γ point, dipole correction) then relaxed it for up to 12 steps, towards 0.12 eV/Å. Atoms tagged 0 stayed where the potentials put them, and those tagged 2 moved as one body. The undoped stacks' and crystalline oxides' values were calculated beforehand in the DFT code, with the same PAW files. A threshold shift is the vacuum step of a blank, which is the same stack with a layer of HfO₂, less this stack's.", "check_against_measurements": "This method missed its check: for six elements, differences between mean shifts were 0.32 V off, where 0.25 was allowed and predicting no change gives 0.44. That supports a large change's direction, and not its size. The other quantities are unchecked. No measured shift was compared for Pb. No measured shift was compared for Th.", "limits": "There is no silicon channel, gate metal or fixed charge, and the layer was put at the interface by hand. The potentials have no explicit long-range electrostatics. PET-MAD's energies favour large dipoles more than r²SCAN's do, so it probably exaggerates differences between layers. The slab's free faces can set its gap. The melt's height is fixed by an assumed volume for each oxide, which the added thickness mostly repeats.", "note": "This is one small glass. Its step scatters from glass to glass by 0.6 to 1.2 V, depending on the layer, so only the mean of many is a prediction. A state's shares are as the DFT code divides it among the atoms, and another division would give other shares.", "zero_of_the_shifts": "The blank only adds HfO₂ to HfO₂, which should shift nothing, yet its vacuum step lies 0.26 ± 0.05 V from that of the stack with no layer, for an unknown cause. So the zero of these shifts is unsure by about that much, and those from the blank were mostly more negative than the measured ones.", "threshold_shift_of_all_cells_V": {"mean": -0.705, "standard_error": 0.078, "cells": 128, "mean_from_the_stack_with_no_layer": -0.44}, "r2SCAN": {"vacuum_step_hafnia_less_silica_eV": -1.696, "slab_gap_eV": 3.781, "highest_filled_state_shares": {"O": 0.74, "Si": 0.04, "Hf": 0.0, "Pb": 0.22, "Th": 0.0}, "lowest_empty_state_shares": {"O": 0.4, "Si": 0.0, "Hf": 0.05, "Pb": 0.47, "Th": 0.07}, "threshold_shift_V": 0.125, "largest_force_left_eV_per_angstrom": 0.152, "dopants": {"Pb": {"effective_coordination_number": 4.04, "oxygen_bond_angstrom": 2.388, "share_of_its_oxygens_on_Si": 0.33, "share_of_its_oxygens_on_Hf": 0.67}, "Th": {"effective_coordination_number": 5.71, "oxygen_bond_angstrom": 2.345, "share_of_its_oxygens_on_Si": 0.33, "share_of_its_oxygens_on_Hf": 0.58}}, "Si_O_Si_bridges": 44, "oxygens_on_one_Si": 8, "O_O_bonds": 0}, "structure_from_the_learned_potentials": {"cell_angstrom": [10.5, 10.5, 30.0], "elements": "O Si Si O O Si Si O O Si O O O O O O Si Si O O O O O Si O O O O O Si O O Si Si Si O O O O O Si O Si O O Si O Si O O O O O O Si Si Si O Si O Si O O O O O Si Si Si O O O O O O O Hf O O Hf Hf O Hf O Hf O O Hf O O O Hf O O Hf O Hf O O Hf O O O O Hf O O O Hf Hf O O O Hf O Hf O Hf O O O Hf O Hf O Hf O O O Hf O O Hf O O Hf O Hf O O O Hf O O Pb O O Pb O Pb O Pb Pb O Th O Th O O O Pb O", "tags": "011101101001001000001100111100000101100011010011010001100011010011011000122121121211212112122221111211222212211222212111211221121211122122112122111111111111111111", "positions_angstrom": [[3.617, 1.126, 7.567], [1.583, 1.036, 10.999], [7.728, 0.606, 12.138], [8.029, 0.797, 10.506], [2.63, 7.328, 5.74], [7.091, 5.917, 11.799], [3.42, 1.791, 13.117], [6.095, 4.151, 5.977], [7.378, 6.799, 13.13], [1.507, 3.139, 6.363], [9.418, 0.23, 6.194], [1.76, 8.137, 10.084], [2.141, 4.634, 6.124], [0.182, 6.115, 6.186], [6.093, 2.996, 10.377], [10.441, 2.784, 6.031], [6.279, 2.517, 6.168], [1.749, 6.162, 6.516], [7.219, 9.412, 7.046], [8.988, 1.961, 8.117], [4.715, 8.359, 14.055], [1.971, 1.911, 12.337], [2.459, 2.173, 5.466], [8.832, 9.543, 7.147], [6.497, 4.548, 12.53], [4.087, 8.525, 11.136], [9.378, 7.939, 11.053], [1.895, 7.594, 12.596], [9.32, 8.074, 6.751], [2.61, 7.685, 8.836], [4.846, 8.746, 6.507], [6.202, 2.205, 7.766], [6.778, 5.261, 6.968], [5.317, 9.846, 13.742], [9.443, 6.507, 7.122], [0.143, 1.187, 10.252], [7.044, 2.028, 12.616], [1.699, 2.822, 7.958], [9.465, 6.393, 8.754], [7.808, 2.2, 5.716], [1.14, 6.102, 12.567], [5.895, 6.572, 10.963], [3.26, 8.761, 6.284], [0.506, 5.822, 11.057], [5.09, 1.649, 5.451], [9.194, 1.832, 6.492], [2.758, 1.492, 9.971], [2.461, 8.594, 11.455], [9.324, 9.931, 8.645], [8.389, 5.515, 10.951], [3.969, 6.852, 9.15], [2.619, 8.9, 7.761], [6.53, 4.688, 8.468], [1.855, 10.067, 11.636], [6.005, 3.076, 11.978], [3.077, 2.262, 8.594], [6.088, 8.315, 7.413], [6.265, 6.781, 6.923], [9.626, 6.494, 10.398], [4.493, 2.831, 12.467], [3.602, 1.123, 5.936], [4.108, 0.318, 13.172], [8.343, 5.433, 6.623], [1.749, 6.509, 8.124], [9.085, 0.262, 12.873], [10.368, 6.103, 13.594], [5.746, 3.326, 8.845], [9.243, 0.877, 9.402], [5.026, 7.613, 10.128], [5.972, 8.356, 9.046], [3.092, 10.142, 5.433], [4.138, 3.494, 8.694], [3.365, 10.181, 17.114], [0.288, 8.031, 22.543], [0.336, 9.783, 24.498], [3.912, 1.388, 19.363], [1.702, 9.781, 23.023], [0.602, 4.1, 15.63], [1.432, 4.666, 18.848], [6.951, 2.774, 23.042], [0.155, 8.05, 20.425], [5.54, 1.029, 22.553], [6.764, 5.838, 14.8], [4.216, 9.728, 20.621], [9.543, 4.525, 24.134], [1.593, 8.078, 18.943], [8.395, 9.778, 24.563], [2.533, 2.857, 19.048], [6.644, 7.232, 16.133], [8.062, 4.524, 22.755], [3.943, 4.251, 19.245], [6.951, 6.275, 23.041], [3.138, 9.779, 24.557], [8.397, 6.278, 24.563], [1.702, 2.78, 23.02], [4.216, 6.357, 20.522], [5.344, 8.037, 20.4], [9.272, 8.044, 18.833], [6.47, 0.486, 18.675], [6.954, 9.776, 23.037], [3.021, 6.292, 16.961], [9.234, 0.717, 18.71], [5.581, 2.774, 24.514], [5.536, 4.524, 22.555], [1.701, 6.281, 23.023], [2.817, 8.031, 22.739], [1.471, 6.304, 20.834], [8.066, 8.026, 22.75], [9.541, 8.027, 24.133], [5.502, 4.654, 20.404], [6.729, 6.34, 20.944], [5.537, 8.02, 22.554], [8.396, 2.774, 24.567], [9.543, 1.028, 24.132], [5.582, 6.273, 24.514], [2.8, 9.814, 19.168], [0.286, 4.53, 22.542], [5.516, 0.899, 20.419], [9.472, 2.859, 20.267], [6.748, 8.025, 18.932], [0.338, 2.78, 24.499], [2.768, 6.312, 19.058], [6.772, 9.752, 20.918], [4.284, 4.528, 24.135], [5.58, 9.777, 24.504], [0.065, 4.608, 20.361], [1.455, 2.789, 20.833], [2.82, 1.029, 22.737], [6.332, 2.762, 20.781], [4.284, 8.027, 24.135], [6.703, 4.88, 18.857], [8.303, 4.76, 15.382], [0.01, 1.015, 20.326], [2.815, 4.533, 22.739], [0.337, 6.278, 24.5], [8.066, 9.695, 19.26], [0.29, 1.034, 22.541], [4.286, 1.027, 24.134], [4.091, 8.095, 18.667], [9.443, 9.758, 20.762], [8.068, 1.027, 22.747], [8.013, 6.398, 19.303], [3.139, 2.78, 24.55], [3.139, 6.281, 24.555], [1.593, 1.031, 16.265], [2.178, 5.031, 13.189], [3.133, 2.239, 14.638], [9.786, 3.876, 13.801], [9.338, 4.989, 18.537], [10.058, 5.884, 16.481], [2.69, 2.767, 17.066], [5.093, 1.296, 16.792], [8.13, 2.909, 18.43], [9.426, 6.304, 20.75], [2.836, 4.492, 15.316], [5.699, 10.229, 15.31], [4.606, 8.024, 16.294], [4.913, 5.279, 15.095], [1.466, 9.825, 20.835], [6.563, 9.989, 12.648], [9.321, 8.496, 13.18], [1.417, 0.96, 18.79]]}, "structure_after_r2SCAN": {"cell_angstrom": [10.5, 10.5, 30.0], "elements": "O Si Si O O Si Si O O Si O O O O O O Si Si O O O O O Si O O O O O Si O O Si Si Si O O O O O Si O Si O O Si O Si O O O O O O Si Si Si O Si O Si O O O O O Si Si Si O O O O O O O Hf O O Hf Hf O Hf O Hf O O Hf O O O Hf O O Hf O Hf O O Hf O O O O Hf O O O Hf Hf O O O Hf O Hf O Hf O O O Hf O Hf O Hf O O O Hf O O Hf O O Hf O Hf O O O Hf O O Pb O O Pb O Pb O Pb Pb O Th O Th O O O Pb O", "tags": "011101101001001000001100111100000101100011010011010001100011010011011000122121121211212112122221111211222212211222212111211221121211122122112122111111111111111111", "positions_angstrom": [[3.617, 1.126, 7.567], [1.559, 1.092, 10.973], [7.67, 0.654, 12.054], [8.008, 0.85, 10.45], [2.63, 7.328, 5.74], [7.115, 5.99, 11.802], [3.396, 2.037, 12.977], [6.095, 4.151, 5.977], [7.408, 6.875, 13.13], [1.507, 3.139, 6.363], [9.418, 0.23, 6.194], [1.758, 8.204, 10.058], [2.141, 4.634, 6.124], [0.182, 6.115, 6.186], [6.179, 3.005, 10.343], [10.441, 2.784, 6.031], [6.279, 2.517, 6.168], [1.749, 6.162, 6.516], [7.219, 9.412, 7.046], [8.988, 1.961, 8.117], [4.685, 8.632, 14.04], [1.911, 2.054, 12.26], [2.459, 2.173, 5.466], [8.832, 9.543, 7.147], [6.567, 4.599, 12.495], [4.077, 8.58, 11.107], [9.408, 8.004, 11.015], [1.863, 7.695, 12.557], [9.32, 8.074, 6.751], [2.61, 7.685, 8.836], [4.846, 8.746, 6.507], [6.202, 2.205, 7.766], [6.778, 5.261, 6.968], [5.272, 10.079, 13.58], [9.443, 6.507, 7.122], [0.121, 1.215, 10.236], [7.027, 2.076, 12.601], [1.699, 2.822, 7.958], [9.465, 6.393, 8.754], [7.808, 2.2, 5.716], [1.207, 6.168, 12.431], [5.887, 6.616, 10.988], [3.26, 8.761, 6.284], [0.547, 5.888, 10.952], [5.09, 1.649, 5.451], [9.194, 1.832, 6.492], [2.763, 1.482, 9.96], [2.454, 8.683, 11.42], [9.324, 9.931, 8.645], [8.416, 5.595, 10.96], [3.969, 6.852, 9.15], [2.619, 8.9, 7.761], [6.53, 4.688, 8.468], [1.835, 10.142, 11.644], [6.042, 3.157, 11.927], [3.077, 2.262, 8.594], [6.088, 8.315, 7.413], [6.265, 6.781, 6.923], [9.64, 6.552, 10.37], [4.481, 3.009, 12.273], [3.602, 1.123, 5.936], [4.057, 0.553, 13.053], [8.343, 5.433, 6.623], [1.749, 6.509, 8.124], [8.989, 0.258, 12.829], [10.467, 6.098, 13.485], [5.746, 3.326, 8.845], [9.237, 0.888, 9.379], [5.019, 7.635, 10.127], [5.972, 8.356, 9.046], [3.092, 10.142, 5.433], [4.138, 3.494, 8.694], [3.402, 10.893, 16.84], [0.25, 8.829, 22.132], [0.299, 10.58, 24.087], [3.841, 2.182, 19.101], [1.665, 10.578, 22.612], [0.733, 4.198, 15.456], [1.34, 5.42, 18.382], [6.914, 3.572, 22.631], [0.083, 8.821, 19.992], [5.503, 1.826, 22.142], [6.85, 5.905, 14.822], [4.198, 10.515, 20.25], [9.506, 5.322, 23.723], [1.516, 8.835, 18.546], [8.358, 10.576, 24.152], [2.494, 3.614, 18.71], [6.734, 7.378, 16.055], [8.025, 5.321, 22.344], [3.835, 5.043, 18.991], [6.914, 7.072, 22.63], [3.101, 10.576, 24.147], [8.36, 7.076, 24.152], [1.665, 3.577, 22.61], [4.19, 7.132, 20.205], [5.308, 8.824, 20.034], [9.178, 8.834, 18.385], [6.43, 1.273, 18.29], [6.917, 10.574, 22.626], [3.29, 6.912, 16.672], [9.191, 1.503, 18.288], [5.544, 3.572, 24.103], [5.498, 5.321, 22.144], [1.664, 7.078, 22.612], [2.78, 8.829, 22.328], [1.417, 7.051, 20.431], [8.028, 8.824, 22.339], [9.504, 8.824, 23.722], [5.471, 5.447, 20.015], [6.727, 7.161, 20.496], [5.5, 8.817, 22.144], [8.358, 3.571, 24.156], [9.506, 1.825, 23.721], [5.545, 7.07, 24.103], [2.76, 10.591, 18.813], [0.248, 5.327, 22.131], [5.489, 1.686, 20.025], [9.408, 3.618, 19.896], [6.59, 8.841, 18.4], [0.301, 3.578, 24.088], [2.749, 7.05, 18.732], [6.75, 10.511, 20.507], [4.247, 5.326, 23.725], [5.543, 10.574, 24.094], [-0.023, 5.375, 19.947], [1.387, 3.592, 20.45], [2.782, 1.826, 22.326], [6.32, 3.557, 20.377], [4.247, 8.825, 23.725], [6.576, 5.686, 18.415], [8.472, 4.938, 15.341], [-0.05, 1.802, 19.932], [2.778, 5.33, 22.328], [0.3, 7.076, 24.089], [8.023, 10.49, 18.827], [0.253, 1.832, 22.13], [4.248, 1.824, 23.723], [3.972, 8.825, 18.423], [9.39, 10.536, 20.337], [8.031, 1.824, 22.336], [7.932, 7.177, 18.78], [3.102, 3.577, 24.139], [3.101, 7.079, 24.144], [1.472, 1.776, 15.95], [2.348, 5.171, 12.957], [3.177, 2.6, 14.467], [9.829, 3.936, 13.718], [9.228, 5.688, 18.171], [10.316, 6.166, 16.198], [2.876, 3.414, 16.774], [5.033, 1.971, 16.284], [7.984, 3.617, 18.037], [9.361, 7.095, 20.267], [3.007, 4.981, 15.121], [5.78, 10.601, 15.068], [4.906, 8.68, 16.311], [5.198, 4.9, 15.062], [1.412, 10.608, 20.446], [6.451, 10.079, 12.429], [9.401, 8.572, 13.124], [1.362, 1.757, 18.419]]}, "run_times": ["melt and quench of 2 cells with the learned potential PET-MAD, 64 runs (162 atoms): 2,107 to 6,017 s each on 4 vCPUs (AMD EPYC, Intel Xeon).", "r²SCAN relaxation, 128 runs (162 atoms): 150 to 1,161 s each on 16 vCPUs (AMD EPYC, Intel Xeon).", "HSE06 single point, 4 runs (162 atoms): 513 to 1,019 s each on 16 vCPUs (AMD EPYC, Intel Xeon)."]}